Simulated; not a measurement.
{"formula": "Hf3Pd3Sb4", "space_group": "I-43d", "property": "electric field gradients and quadrupole couplings", "method": {"name": "r²SCAN", "program": "dft", "known_error": "In our tests on 74 crystals, 83 quadrupole couplings of various elements lay typically 10% from the measured ones, and within 25% four times in five, though small ones can be far off."}, "notes": ["The gradients are for atoms at rest. Vzz is the tensor's principal value of largest size. A coupling is the size of eQVzz/h, for the isotope's tabulated quadrupole moment Q (Stone, IAEA, INDC(NDS)-0833, 2021).", "Spin–orbit coupling is left out, which can move the gradients at and beside Hf and Sb. In our tests it moved some heavy elements' by next to nothing, and Bi's in Bi₂Se₃ by over half."], "caution": "The crystal's structure or ground state is in some doubt; see the notes after the results.", "structure": {"cell": {"a": 9.375}, "sites": [["Hf", "12a", 0.375, 0, 0.25], ["Pd", "12b", 0.875, 0, 0.25], ["Sb", "16c", 0.09, 0.09, 0.09]], "relaxed_in": "r²SCAN", "starting_structure": "a calculated one from the Alexandria database"}, "values": {"sites": {"Hf": {"Vzz_1e21_V_per_m2": 4.51, "asymmetry": 0.0, "isotope": "177Hf", "quadrupole_coupling_size_MHz": 367, "highest_NQR_line_MHz": 78.7}, "Pd": {"Vzz_1e21_V_per_m2": null}, "Sb": {"Vzz_1e21_V_per_m2": -12.3, "asymmetry": 0.0, "Vzz_axis": "along ⟨111⟩", "isotope": "121Sb", "quadrupole_coupling_size_MHz": 162, "highest_NQR_line_MHz": 48.5}}}, "ground_state": {"method": "r²SCAN", "program": "dft", "energy_above_hull_meV_per_atom": 91, "magnetic_order": "none"}, "notes_on_the_results": {"notes": ["In 10²¹ V/m², Vzz comes out as +2.45 (asymmetry 0.00) at Pd. That isn't given as a value, since it's what is left of large parts that cancel, on which our codes have disagreed.", "Among the atoms of Sb, Vzz lies along 4 different directions.", "By Löwdin's projections, Sb's p orbital along the axis of Vzz holds 1.31 electrons, and the two across it 1.18 each on average. These counts move charge from anions to cations, so they compare only between sites with like neighbours, and to about 0.03 electron. In our tests an imbalance of under 0.2 electron followed the gradient poorly.", "The remaining notes are on the crystal's structure and ground state.", "Without spin–orbit coupling, a narrow gap in r²SCAN of a compound of Sb, Te, Hg or Tl can be too wide as well as too narrow."]}, "run_times": {"this_property": ["r²SCAN single point with electric field gradients (20 atoms, 5×5×5 k-mesh): 28 s on 4 vCPUs (Intel Xeon).", "r²SCAN single point (20 atoms, 5×5×5 k-mesh): 56 s on 4 vCPUs (Intel Xeon).", "Together these used 5.6 vCPU-minutes."]}}